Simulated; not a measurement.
{"formula": "GdZnGa", "space_group": "P6_3/mmc", "property": "surface energy and work function", "of": {"face": "(0 0 0 1)", "terminations": ["ZnGa, with Gd at 1.82 Å beneath it as cut", "Gd, with ZnGa at 1.82 Å beneath it as cut"]}, "method": {"name": "r²SCAN on a slab", "program": "dft", "known_error": "In our r²SCAN tests on four faces of Fe and Ni, work functions were 0.25 to 1.0 eV too low, and Fe's mean surface energy matched measurement; other magnets' are untested."}, "notes": ["The slab was started in the crystal's magnetic order, and no other was tried at the face.", "The surface stress is rough: in our test on one face of a metal, it went from 0.8 to 1.9 N/m with the mesh and the thickness.", "The moments are sizes, for each element's outermost atoms, however deep those lie. Each is within a sphere whose radius is about 0.4 of its atom's shortest bond, so a change in that bond at the face changes the value by that alone.", "The cut breaks 17.8 Gd–Ga (3.13 Å), 17.8 Gd–Zn (3.13 Å) and 5.9 Gd–Gd (3.65 Å) bonds per nm², for the two new faces together.", "The slab's two sides differ, so its energy and stress are their means, and any pair of numbers is in the order of the terminations.", "The slab is bare and stoichiometric. A learned potential (PET-OMat, with Tb for Gd) chose its cut and starting positions, from which r²SCAN relaxed it, with its middle held. A reconstruction may have been missed, and no other thickness was tried.", "The remaining notes are on the crystal's structure and ground state.", "A real form can lie above another if it is made at high pressure or temperature. DFT can also misrank two forms, as r²SCAN puts rutile above anatase, and hcp Co above bcc.", "r²SCAN can choose the wrong magnetic order in a metal."], "caution": "Some of these results are doubtful; see the notes after them.", "structure": {"cell": {"a": 4.406, "c": 7.296}, "sites": [["Gd", "2a", 0, 0, 0], ["Zn", "2c", "1/3", "2/3", 0.25], ["Ga", "2d", "1/3", "2/3", 0.75]], "relaxed_in": "r²SCAN", "starting_structure": "a calculated one from the Materials Project", "slab": {"atoms": 12, "thickness_A": 14.6, "surface_cell": {"a": 4.41, "b": 4.41, "gamma": 120.0}}}, "values": {"mean_surface_energy_J_per_m2": 1.2, "work_function_eV": [4.37, 3.02], "mean_tensile_surface_stress_averaged_over_directions_N_per_m": 0.5, "outer_atoms_move_out_from_slab_middle_A": [{"Zn": -0.21, "Ga": -0.23}, {"Gd": -0.06}], "moment_within_spheres_of_topmost_atoms_μB": [{"Gd": 7.14}, {"Gd": 7.32}], "their_moment_within_spheres_in_the_crystal_μB": [{"Gd": 7.2}, {"Gd": 7.2}]}, "ground_state": {"method": "r²SCAN", "program": "dft", "energy_above_hull_meV_per_atom": 19, "magnetic_order": "ferromagnetic"}, "notes_on_the_results": {"notes": ["Relaxed in a learned potential, the crystal itself gains a little by distorting, which may have lowered this surface energy by up to 0.07 J/m².", "The remaining notes are on the crystal's structure and ground state.", "The crystal lies 19 meV per atom above another structure of this formula, one built by analogy with a form of ErZnGa, in space group P6_3mc."]}, "run_times": {"this_property": ["The learned potential PET-OMat, first guess at the structure, which DFT may not use (6 atoms): 8 s on 4 vCPUs (AMD EPYC).", "The learned potential PET-OMat, screening and relaxations of candidate slabs, 3 runs (at most 96 atoms): from 26 s (1 face) to 3.0 min (13 faces) on 16 vCPUs (Intel Xeon), summing to 4.1 min.", "r²SCAN relaxation in a fixed cell (24 atoms, 36 k-points, spin-polarised, cell with vacuum, 4 steps): 67 s on 16 vCPUs (AMD EPYC).", "r²SCAN relaxation in a fixed cell (12 atoms, 81 k-points, spin-polarised, cell with vacuum, 5 steps): 2.7 min on 4 vCPUs (Intel Xeon Platinum 8375C).", "r²SCAN single point (24 atoms, 78 k-points, spin-polarised, cell with vacuum): 6 s on one H100 GPU.", "r²SCAN single point (6 atoms, 1,950 k-points, spin-polarised): 66 s on 16 vCPUs (AMD EPYC).", "r²SCAN single point, 2 runs (spin-polarised): 25 s (6 atoms, 1,521 k-points) and 72 s (12 atoms, 169 k-points, cell with vacuum) on 4 vCPUs (Intel Xeon 6975P-C).", "r²SCAN relaxation in a fixed cell, 2 runs (18 atoms, 45 k-points, spin-polarised, cell with vacuum): 28 s (4 steps) and 45 s (5 steps) on 16 vCPUs (AMD EPYC).", "r²SCAN single point, 2 runs (18 atoms, 104 k-points, spin-polarised, cell with vacuum): 56 to 69 s each on 16 vCPUs (AMD EPYC).", "r²SCAN single point (6 atoms, 1,768 k-points, spin-polarised): 2.3 min on 4 vCPUs (AMD EPYC).", "Together these used 3.0 vCPU-hours and 6 s of an H100.", "These runs were for 4 cuts of its faces together."]}}